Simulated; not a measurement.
{"formula": "Rb2CuVS4", "space_group": "Fddd", "property": "orbital make-up of the electronic states", "method": {"name": "r²SCAN+rVV10, with Löwdin's projections of the states", "program": "our DFT code", "known_error": "In our tests on 61 crystals, our DFT code and VASP agreed within 0.05 eV on a centre and 1 point on a share nine times in ten, but another choice of orbitals often changes a share by 10 to 60% of itself, and typically moves a centre by 0.1 eV, or by 0.3 for an early metal's d and 0.7 for a metal's p."}, "notes": ["Our DFT code projects the states on free atoms' orbitals, made orthogonal by Löwdin's method, and our own script averages over energy, so counts and shares are approximate.", "A shell's centre is the mean energy of the middle 80% of its filled states, over all its element's atoms, and its marks are the means around their 10% and 90% points. Its count includes its share of the bonds, so a formally empty shell has one too.", "Energies are from the valence-band top, and states are counted down to −12 eV, or −17 for Rb 4p, V 3d and S 3p. A shell may have gaps between its marks, so its centre is a mean and needn't be a level. Weight in a distant band can pull a mark far out, and the centre too.", "The shares of the highest filled and the lowest empty state are means over any states that are degenerate with them. Those within 0.3 eV can differ, since a flatter band nearby can outweigh that state.", "The rest of the states lies in shells that aren't named, such as most elements' outer s, or in no orbital, as between the atoms. Most metals' empty p shells aren't projected on, so their neighbours' counts and shares take in part of that weight.", "These states are calculated without spin–orbit coupling, which would split Rb 4p.", "The remaining notes are on the crystal's structure and ground state.", "r²SCAN+rVV10 puts Cu's and Ag's filled d levels too high, so such a compound's gap is typically 0.6 to 1.1 eV too narrow, and can close."], "values": {"filled_shells": {"Rb 4p": {"electrons_per_atom": 6.0, "centre_eV": -10.52, "lower_mark_eV": -10.6, "upper_mark_eV": -10.4}, "Cu 3d": {"electrons_per_atom": 9.6, "centre_eV": -2.17, "lower_mark_eV": -3.6, "upper_mark_eV": -0.5}, "V 3d": {"electrons_per_atom": 3.8, "centre_eV": -2.7, "lower_mark_eV": null, "upper_mark_eV": -1.2}, "S 3p": {"electrons_per_atom": 4.8, "centre_eV": -2.53, "lower_mark_eV": -4.0, "upper_mark_eV": -0.5}}, "shares_within_0.3_eV_of_the_valence_band_top_percent": {"S 3p": 67, "Cu 3d": 29, "V 3d": 1, "the rest": 3}, "shares_within_0.3_eV_of_the_conduction_band_bottom_percent": {"V 3d": 68, "S 3p": 23, "Cu 3d": 4, "the rest": 6}, "shares_of_the_highest_filled_state_percent": {"S 3p": 69, "Cu 3d": 28, "the rest": 2}, "shares_of_the_lowest_empty_state_percent": {"V 3d": 69, "S 3p": 20, "Cu 3d": 2, "the rest": 10}}, "structure": {"origin_choice": 2, "cell": {"a": 5.405, "b": 13.221, "c": 23.186}, "sites": [["Rb", "16g", 0.125, 0.125, 0.4462], ["Cu", "8a", 0.125, 0.125, 0.125], ["V", "8b", 0.125, 0.125, 0.625], ["S", "32h", 0.1073, 0.2801, 0.9286]], "relaxed_in": "r²SCAN+rVV10", "starting_structure": "a measured one from the Crystallography Open Database"}, "ground_state": {"method": "r²SCAN+rVV10", "program": "our DFT code", "energy_above_hull_meV_per_atom": 0, "magnetic_order": "none"}, "notes_on_the_results": {"notes": ["Part of V 3d lies far down, among the s bands, which pull its lower mark down to −6.2 eV, so that isn't given as a value.", "The highest energy at which Rb 4p holds most of the states is −10.35 eV, and the next band begins 5.50 eV above that."]}, "run_times": {"this_property": ["Our DFT code, r²SCAN+rVV10 single point with density of states (16 atoms, 5×5×5 k-mesh, 12×12×12 k-mesh for the density of states): 65 s on 16 vCPUs (AMD EPYC)."]}}